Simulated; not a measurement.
{"formula": "YTe2Se", "space_group": "Cmcm", "property": "relaxed structure and formation energy", "method": {"name": "r²SCAN+rVV10", "program": "dft", "known_error": "On layered crystals in our tests, it missed measured formation enthalpies by 0.08 eV per atom and volumes by 1.9% on average. Its competing phases and elements may have used any of our builds. Put on one zero, their energies agreed within 0.13 meV per atom in nine of ten, but about one magnetic run in fifty ended in another state."}, "notes": ["A learned potential took the relaxation's first steps, and DFT finished it. No distortion of lower symmetry was looked for, except any that an order of spins or orbitals brings, so the crystal may be unstable against one.", "The values with spin–orbit coupling rest on a further run, with no atom moved. All the others leave it out.", "The hull is built from a list of measured and predicted phases of these elements, in the same method. Most of those were relaxed by a learned potential and then loosely by DFT, which in a few left the potential's cell as it was.", "In our tests the cohesive energies of 22 transition metals missed by 0.4 eV per atom on average, and a compound carries its elements' errors in proportion.", "The states at the Fermi level are averaged over about 0.1 eV.", "A label such as Te1 counts that element's sites, in the structure's order.", "The formation energy is relative to hcp Y (ferromagnetic in r²SCAN+rVV10, unlike the real metal; the moments lower that metal by about 40 meV per Y atom), trigonal Te and trigonal Se.", "Our list of phases has no other structure of this formula, so none was compared."], "values": {"formation_energy_eV_per_atom": -1.246, "energy_above_hull_meV_per_atom": 28, "cohesive_energy_eV_per_atom": 4.26, "band_gap_eV": 0.0, "states_at_fermi_level_per_eV_per_atom": 0.15, "unenhanced_sommerfeld_coefficient_mJ_per_K2_per_mol_of_atoms": 0.36, "density_g_per_cm3": 6.31, "volume_Å3_per_atom": 27.84, "magnetic_order": "none", "formation_energy_with_spin_orbit_eV_per_atom": -1.24, "band_gap_with_spin_orbit_eV": 0.0, "states_at_fermi_level_with_spin_orbit_per_eV_per_atom": 0.16, "dimensions_of_bonding": 2, "is_polar": false, "nearest_neighbours_Å": {"Y–Se": 2.87, "Te–Te": 2.99}, "neighbours": {"Y": "5 Se (1 at 2.87 and 4 at 3.07 Å) and 4 Te (2 at 3.31 and 2 at 3.35 Å)", "Te1": "4 Te at 2.99 Å and 2 Y at 3.31 Å", "Te2": "4 Te at 2.99 Å and 2 Y at 3.35 Å", "Se": "5 Y (1 at 2.87 and 4 at 3.07 Å)"}, "lowest_mixture_of_other_formulas": [{"formula": "Y2Se3", "space_group": "Fddd", "share_of_atoms": 0.417, "formation_energy_eV_per_atom": -2.192, "structure_is_from": "the Materials Project"}, {"formula": "YTe3", "space_group": "Cmcm", "share_of_atoms": 0.333, "formation_energy_eV_per_atom": -1.081, "structure_is_from": "the Materials Project"}, {"formula": "Te", "share_of_atoms": 0.25}], "energy_above_that_mixture_meV_per_atom": 28}, "structure": {"cell": {"a": 4.181, "b": 24.848, "c": 4.287}, "sites": [["Y", "4c", 0, 0.1787, 0.25], ["Te", "4c", 0, 0.5752, 0.25], ["Te", "4c", 0, 0.9248, 0.25], ["Se", "4c", 0, 0.2942, 0.25]], "relaxed_in": "r²SCAN+rVV10", "before_relaxation": {"source": "a calculated one from the Alexandria database", "space_group": "Cmcm", "cell": {"a": 4.266, "b": 25.865, "c": 4.268}, "sites": [["Y", "4c", 0, 0.1811, 0.25], ["Te", "4c", 0, 0.5809, 0.25], ["Te", "4c", 0, 0.9191, 0.25], ["Se", "4c", 0, 0.2928, 0.25]]}}, "notes_on_the_results": {"notes": ["Through its 4 Te and 5 Se, Y shares faces with 4 Y, edges with 4 Y, and corners with 4 Y.", "The strongest bonds, judged by their lengths, form layers, and the shortest contact between those is Te–Te at 4.28 Å.", "No lower state came from starting with parallel spins."]}, "run_times": {"relaxation_and_ground_state": ["The learned potential PET-MAD, first guess at the structure, which DFT may not use (8 atoms): 13 s on 4 vCPUs (AMD EPYC).", "r²SCAN+rVV10 single point, 2 runs (8 atoms): 10 s (243 k-points, light settings) and 12 s (42 k-points, spin-polarised) on 4 vCPUs (AMD EPYC).", "r²SCAN+rVV10 single point, 2 runs (8 atoms, 243 k-points, spin-polarised, light settings): 8 s each on 16 vCPUs (AMD EPYC).", "r²SCAN+rVV10 relaxation, 2 runs (8 atoms, 7 steps): 14 s (243 k-points) and 22 s (480 k-points) on 16 vCPUs (AMD EPYC).", "r²SCAN+rVV10 single point with band energies (8 atoms, 200 k-points, bands at 179 k-points): 12 s on 16 vCPUs (AMD EPYC).", "r²SCAN+rVV10 single point with density of states (8 atoms, 100 k-points, 800-point k-mesh for the density of states): 10 s on 16 vCPUs (AMD EPYC).", "r²SCAN+rVV10+SOC single point with density of states (8 atoms, 100 k-points, 800-point k-mesh for the density of states): 24 s on 16 vCPUs (AMD EPYC).", "Together these used 28 vCPU-minutes."]}}